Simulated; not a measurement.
{"film": "amorphous silicon oxycarbide with 9% C and no H", "guest": "Be", "method": "Plane-wave PAW DFT in our DFT code, at Γ, in fixed periodic cells with one added atom of the guest. Many starts were proposed by a learned potential, and r²SCAN found every structure here, with a cutoff of 330 eV, coarse grids and a held total spin. Energies are single points at those structures, with a free spin and the program's search for lower electronic states, in r²SCAN, r²SCAN+rVV10 and PBEsol at 570 eV, and in HSE06 and DD-PBE0 at 510 eV. (The cutoffs are smooth, and the program's warnings quote their upper ends, 10% higher.) Another method may prefer another site, spin or path than r²SCAN's. DD-PBE0 is PBE0 with 1/ε∞ of exact exchange, here 0.39. A full shell with a wide gap was tested for a magnetic state only in r²SCAN. There is no spin–orbit coupling, and no thermal or zero-point term. A cell's highest filled and lowest empty Kohn–Sham levels are given where they lie at the guest, shifted for its images, which can put them outside the gap.", "cells": "The film is modelled by 5 periodic cells, with no surface, which were chosen from 12 for a low energy and a wide gap. Each was built from chosen groups, with no dangling bond, by Wooten, Winer and Weaire's bond switching on our own rough springs, at a chosen 2.3 g/cm³, so its chemistry is assumed, and a deposited film has more defects. The learned potential PET-MAD-S 1.6 then relaxed each, with or without a brief anneal, and kept whichever of 50 or more local disturbances lowered it, and r²SCAN+rVV10 relaxed it to zero stress. This record uses 3 of them.", "check_against_measurements": "We found no measured energy of solution or charge level to check these against. Ten ions' bonds in silica, two silicate glasses and As₂Se₃ were a mean of 3.7% from those in X-ray absorption, and mostly too long, which missed our mark of 3%. The measured ions have compensating charges nearby, which these lack, and six are in a glass of another composition.", "known_errors": "Cells scatter by a median 0.14 eV, and in 10 trials another seed's first search moved the stablest energy by a mean of 0.15 eV (each about 6% of a typical one), and at worst by 0.65 eV. In cells four times as large, 9 energies at charge +1 moved by a mean of 0.02 eV (about 1%), 16 at +2 by 0.10 eV (2%), and 10 at higher charges by 0.25 eV (5%), and at worst by 0.53 eV. About a tenth of charged sites have a potential that is centred away from the guest, and can be further off. VASP's r²SCAN, at the same structures, differed from 21 energies of solution by a mean of 0.04 eV (1.5%). A search twice as hard found a site over 0.1 eV lower for 16 of 81 charges, and ended that much higher for 3. Real films have rarer and deeper sites, and other defects, than a few small cells do, and their density may differ.", "film_alone": {"atoms_in_a_cell": {"Si": 42, "C": 10, "O": 64}, "density_g_per_cm3": 2.38, "r²SCAN_permittivity_at_Γ_as_a_median_of_three_cells": {"static": 4.67, "optical": 2.57}, "gap_at_Γ_eV": {"r²SCAN": 5.34, "r²SCAN+rVV10": 5.29, "PBEsol": 4.69, "HSE06": 6.15, "DD-PBE0": 8.11}}, "definitions": "An energy of solution is that of moving one atom from its own crystal (hcp Be, relaxed in each semilocal method on a dense mesh), or from the vacuum, to the lowest site found in a cell. Any electrons go to or from the middle of that method's gap. A real contact sets another Fermi level, and each eV higher adds the charge × 1 eV, so a negative energy needn't mean that the metal dissolves. A charge is the whole cell's, and needn't be the guest's oxidation state. Its images are corrected by Kumagai and Oba's scheme. Charges from 0 to +2 were tried. A learned potential relaxed over 100 starts in a cell, in its voids and its bonds, and at each charge r²SCAN relaxed the lowest few and some others. The guest replaces no atom, so a slow reaction with the film could end lower. A charge has values only if r²SCAN leaves no loose electron, hole or spin in the film in at least half of the cells, though the film's own bonds may take up or give a pair of electrons. A level under 0 or over the gap lies in a band. Two of the film's atoms count as bonded up to 0.33 Å over their covalent radii's sum, unless both are Si, Ge, B or P and they share two or more N, O or C neighbours. A bond is listed as broken or made only if their distance also changes by over 0.5 Å, and a metal's contacts with metals, Si or Ge aren't listed.", "stablest_charge_at_mid-gap": {"r²SCAN": "0", "r²SCAN+rVV10": "0", "PBEsol": "0", "HSE06": "0", "DD-PBE0": "0"}, "its_mean_energy_of_solution_eV": {"from_its_crystal": {"r²SCAN": -0.5, "r²SCAN+rVV10": -0.52, "PBEsol": -0.36}, "from_the_free_atom": {"r²SCAN": -4.3, "r²SCAN+rVV10": -4.41, "PBEsol": -4.34, "HSE06": -4.15, "DD-PBE0": -4.12}}, "mean_charge_levels_over_the_valence_edge_eV": {"r²SCAN": {"+2/0": 2.09}, "r²SCAN+rVV10": {"+2/0": 2.1}, "PBEsol": {"+2/0": 1.88}, "HSE06": {"+2/0": 2.67}, "DD-PBE0": {"+2/0": 3.78}}, "methods_agree_on": {"the_stablest_charge": true, "the_sign_from_its_crystal": true, "the_sign_from_the_free_atom": true}, "by_charge": {"0": {"mean_from_its_crystal_eV": {"r²SCAN": -0.5, "r²SCAN+rVV10": -0.52, "PBEsol": -0.36}, "mean_from_the_free_atom_eV": {"r²SCAN": -4.3, "r²SCAN+rVV10": -4.41, "PBEsol": -4.34, "HSE06": -4.15, "DD-PBE0": -4.12}, "r²SCAN_lowest_sites": {"cell 1": {"from_its_crystal_eV": -0.58, "film's_bonds_changed": {"broken": {"Si–O": 2}, "made": {"Si–Si": 1}}, "neighbours_Å": "O 1.47, O 1.49, O 1.98", "guest's_Bader_charge_e": 1.77, "cell's_moment_μB": 0, "atoms_within_3.6_Å_of_the_guest_xyz": "O -1.08 -0.79 0.60; O 1.33 0.28 0.61; O -0.89 0.90 -1.52; Si -1.85 -0.84 1.99; Si 2.09 -0.07 1.99; Si -1.40 2.41 -0.88; O -2.24 1.92 0.40; O -0.03 3.09 -0.36; Si -1.78 0.17 -2.74; O 1.03 -0.23 3.23; C -1.68 0.83 3.02"}, "cell 2": {"from_its_crystal_eV": -0.51, "film's_bonds_changed": {"broken": {"Si–O": 5}, "made": {"Si–Si": 1, "Si–O": 3}}, "neighbours_Å": "O 1.49, O 1.50, O 1.62", "guest's_Bader_charge_e": 1.76, "cell's_moment_μB": 0, "atoms_within_3.6_Å_of_the_guest_xyz": "O 1.34 -0.54 0.37; O -1.28 -0.65 -0.43; O -0.45 1.32 0.81; Si -1.41 -2.07 0.31; O 0.01 -2.78 -0.01; Si -2.17 1.49 0.95; Si 0.64 1.70 2.15; Si 2.63 0.10 1.04; O 2.15 1.61 1.53; C -1.57 -1.92 2.22; O -3.14 0.23 1.29; C 0.21 0.39 3.43; O -2.73 2.16 -0.40; Si -0.09 -1.47 3.24"}, "cell 3": {"from_its_crystal_eV": -0.42, "film's_bonds_changed": {"broken": {"Si–O": 1, "Si–C": 1}, "made": {"Si–Si": 1}}, "neighbours_Å": "O 1.41, C 1.63", "guest's_Bader_charge_e": 1.72, "cell's_moment_μB": 0, "atoms_within_3.6_Å_of_the_guest_xyz": "O 0.55 0.86 -0.96; C -0.85 -1.38 -0.20; Si 0.17 -2.17 -1.49; Si 0.74 0.47 -2.54; Si -2.49 -0.79 -0.86; O 1.77 -1.94 -1.02; Si -1.32 -2.49 1.12; O -2.34 0.48 -1.92; O -3.26 -0.19 0.46; O -1.97 0.80 2.55; C -0.02 -1.26 -3.10; O 2.30 -0.01 -2.72; O -2.08 -1.73 2.33"}}}, "+1": {"mean_from_its_crystal_eV": {"r²SCAN": 0.77, "r²SCAN+rVV10": 0.71, "PBEsol": 0.75}, "mean_from_the_free_atom_eV": {"r²SCAN": -3.03, "r²SCAN+rVV10": -3.17, "PBEsol": -3.23, "HSE06": -3.0, "DD-PBE0": -3.07}, "r²SCAN_lowest_sites": {"cell 1": {"from_its_crystal_eV": 0.94, "charge_correction_in_that_eV": 0.3, "film's_bonds_changed": {"broken": {"Si–O": 1}, "made": {"Si–O": 1}}, "neighbours_Å": "O 1.48, O 1.63, O 1.77, Si 2.38", "guest's_Bader_charge_e": 1.71, "cell's_moment_μB": 1.0, "guest's_Hirshfeld_moment_μB": 0.17, "highest_filled_level": {"over_the_film's_valence_edge_eV": 1.83, "share_on_the_guest": 0.2}, "lowest_empty_level": {"over_the_film's_valence_edge_eV": 3.94, "share_on_the_guest": 0.19}, "atoms_within_3.6_Å_of_the_guest_xyz": "O -1.34 0.25 -0.57; O 0.34 -1.40 0.76; O 0.92 1.10 1.04; Si 1.41 0.20 -1.91; Si -2.10 1.62 -0.48; C 2.64 -0.54 -0.42; Si 1.68 -2.17 0.00; Si 2.54 0.45 1.18; Si -0.51 -1.80 2.14; Si 0.44 2.71 0.95; O -1.96 -1.28 1.81; O 0.90 1.71 -2.31; C -0.77 3.03 -0.47; O 1.00 -0.98 -2.98; O 1.07 -2.92 -1.29; O -2.76 1.82 1.01"}, "cell 2": {"from_its_crystal_eV": 0.88, "charge_correction_in_that_eV": 0.3, "film's_bonds_changed": {"broken": {"Si–O": 2}, "made": {"Si–O": 1}}, "neighbours_Å": "O 1.48, O 1.59, O 1.60", "guest's_Bader_charge_e": 1.76, "cell's_moment_μB": 1.0, "atoms_within_3.6_Å_of_the_guest_xyz": "O -0.08 1.45 0.30; O -0.99 -1.21 -0.27; O 1.47 -0.45 -0.46; Si 0.36 2.32 -0.99; Si 2.45 0.90 -0.05; O -0.32 1.48 -2.19; Si -2.55 -0.58 -0.64; O -2.63 0.61 0.47; Si -0.39 -2.86 -0.27; O 2.31 0.91 1.54; Si 2.13 -1.92 -0.93; O 1.99 2.16 -0.91; O 0.28 -3.04 1.19; O 0.64 -0.95 -3.29; C 0.93 -3.09 -1.59"}, "cell 3": {"from_its_crystal_eV": 0.48, "charge_correction_in_that_eV": 0.34, "film's_bonds_changed": {"broken": {"Si–O": 1}}, "neighbours_Å": "O 1.48, O 1.63, O 1.70", "guest's_Bader_charge_e": 1.77, "cell's_moment_μB": 1.0, "guest's_Hirshfeld_moment_μB": 0.01, "highest_filled_level": {"over_the_film's_valence_edge_eV": 0.66, "share_on_the_guest": 0.01}, "lowest_empty_level": {"over_the_film's_valence_edge_eV": 2.96, "share_on_the_guest": 0.02}, "atoms_within_3.6_Å_of_the_guest_xyz": "O -1.09 0.13 0.99; O -0.31 -1.13 -1.13; O 0.77 1.49 -0.22; Si -2.01 1.28 0.37; C -1.59 1.34 -1.52; Si 0.06 2.17 -1.67; Si -1.77 -0.47 -2.05; O 2.76 -0.29 -0.93; Si 1.78 2.20 0.97; Si 0.29 -2.70 -1.35; O -1.50 2.71 1.00; O 1.03 1.55 -2.82; O 1.00 2.23 2.40; O 1.88 -2.61 -1.21; O 3.15 1.33 0.87"}}}, "+2": {"mean_from_its_crystal_eV": {"r²SCAN": 0.66, "r²SCAN+rVV10": 0.57, "PBEsol": 0.57}, "mean_from_the_free_atom_eV": {"r²SCAN": -3.14, "r²SCAN+rVV10": -3.31, "PBEsol": -3.41, "HSE06": -3.35, "DD-PBE0": -3.57}, "r²SCAN_lowest_sites": {"cell 1": {"from_its_crystal_eV": 0.69, "charge_correction_in_that_eV": 1.24, "film's_bonds_changed": {"broken": {"Si–O": 1}, "made": {"Si–O": 1}}, "neighbours_Å": "O 1.44, O 1.61, O 1.65", "guest's_Bader_charge_e": 1.77, "cell's_moment_μB": 0, "atoms_within_3.6_Å_of_the_guest_xyz": "O -0.18 0.96 -1.06; O 1.35 -0.76 0.42; O -0.72 -0.49 1.40; Si 0.71 -1.12 1.94; Si -0.89 2.39 -0.90; O -1.54 2.52 0.61; O 2.14 1.93 0.92; Si 2.77 -1.39 -0.35; Si -1.95 -0.39 2.54; O 1.33 -0.40 3.20; O 2.19 -2.16 -1.64; O 0.72 -2.69 2.21"}, "cell 2": {"from_its_crystal_eV": 1.26, "charge_correction_in_that_eV": 1.27, "film's_bonds_changed": {"broken": {"Si–O": 1}, "made": {"Si–O": 1}}, "neighbours_Å": "O 1.46, O 1.61, O 1.64", "guest's_Bader_charge_e": 1.77, "cell's_moment_μB": 0, "atoms_within_3.6_Å_of_the_guest_xyz": "O 0.94 0.88 0.69; O -1.60 0.22 -0.03; O -0.15 -1.63 -0.04; Si -1.81 -1.47 0.33; Si 0.84 1.64 2.10; Si 0.59 -2.98 0.76; Si -2.72 1.48 0.50; C -1.98 -1.55 2.12; Si -0.49 -1.17 3.16; C -0.07 0.64 3.36"}, "cell 3": {"from_its_crystal_eV": 0.03, "charge_correction_in_that_eV": 1.34, "film's_bonds_changed": {"broken": {"Si–O": 1}, "made": {"Si–O": 1}}, "neighbours_Å": "O 1.43, O 1.57, O 1.66", "guest's_Bader_charge_e": 1.77, "cell's_moment_μB": 0, "atoms_within_3.6_Å_of_the_guest_xyz": "O -1.38 0.38 -0.14; O 0.63 -0.36 1.39; O 1.15 -0.89 -0.79; Si 1.64 -1.53 0.72; O 0.59 1.03 -2.38; Si 1.51 -0.28 -2.33; Si -2.86 0.01 0.17; Si 0.03 -0.11 2.97; O -1.86 0.27 -2.72; O -0.84 1.26 2.96; O 1.08 -2.91 1.17; Si -0.89 1.55 -2.86; O -1.27 2.65 -1.77; O -2.98 -1.14 1.27"}}}}, "doubts": ["Some of these results are doubtful; see the notes after them."], "notes_on_the_results": {"doubts": ["No lower charge than the stablest was tried.", "At charge +1 in cell 2, in PBEsol, an electron lies in the film, away from the guest.", "At charge +1 in cell 2, in r²SCAN, r²SCAN+rVV10, HSE06 and DD-PBE0, much of the spin lies in the film, away from the guest."]}, "run_times": ["the guest's starting places, by geometry alone, 3 runs: 13 to 15 s each on 4 vCPUs (AMD EPYC 9755).", "relaxations with a learned potential, and not DFT, 18 runs (117 atoms): 3 to 19 s each on one shared H100.", "relaxations at each charge, in r²SCAN at the searches' cutoff, in our DFT code, 3 runs (117 atoms): 43 to 54 s each on one H100.", "single points in r²SCAN, then r²SCAN+rVV10, then PBEsol, with the search for lower states, in our DFT code, 12 runs (116 to 117 atoms): 46 to 407 s each on 8 vCPUs (AMD EPYC, AMD EPYC 9755).", "single points in HSE06, then DD-PBE0, with the search for lower states, in our DFT code, 3 runs (116 atoms): 15 to 24 s each on one H200.", "relaxations at each charge, in r²SCAN at the searches' cutoff, in our DFT code, 2 runs (117 atoms): 179 to 230 s each on 4 vCPUs (AMD EPYC 9755).", "single points in HSE06, then DD-PBE0, with the search for lower states, in our DFT code, 9 runs (117 atoms): 15 to 36 s each on one H100.", "relaxations of the film with the guest taken out, in r²SCAN at the searches' cutoff, in our DFT code, 3 runs (116 atoms): 247 to 473 s each on 4 vCPUs (AMD EPYC 9755).", "single points in r²SCAN, with the search for lower states, in our DFT code, 2 runs (116 atoms): 120 to 143 s each on 8 vCPUs (AMD EPYC 9755).", "the free atom in r²SCAN, in our DFT code (1 atoms): 161 s on 8 vCPUs (AMD EPYC).", "the free atom in r²SCAN+rVV10, in our DFT code (1 atoms): 165 s on 8 vCPUs (AMD EPYC).", "the free atom in PBEsol, in our DFT code (1 atoms): 28 s on 8 vCPUs (AMD EPYC).", "the free atom in HSE06, in our DFT code (1 atoms): 61 s on 8 vCPUs (AMD EPYC).", "the free atom in DD-PBE0, in our DFT code (1 atoms): 66 s on 8 vCPUs (AMD EPYC 9755).", "the guest's own crystal, relaxed in r²SCAN, in our DFT code (2 atoms): 19 s on 8 vCPUs (AMD EPYC).", "the guest's own crystal, relaxed in r²SCAN+rVV10, in our DFT code (2 atoms): 23 s on 8 vCPUs (AMD EPYC).", "the guest's own crystal, relaxed in PBEsol, in our DFT code (2 atoms): 16 s on 8 vCPUs (AMD EPYC)."]}